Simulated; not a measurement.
{"formula": "NaAgInF6", "space_group": "P4_2nm", "property": "magnetic ground state among collinear orders", "method": {"name": "r²SCAN", "program": "dft", "known_error": "On insulators without a U in our tests, it told rightly whether a magnet has a net moment or is an antiferromagnet in 124 of 135, missed measured ordered moments by 0.4 μB on average, and gave an order to 9 of 22 that really have none. Its competing phases and elements may have used any of our builds. Put on one zero, their energies agreed within 0.13 meV per atom in nine of ten, but about one magnetic run in fifty ended in another state."}, "notes": ["The moments are spins alone, and a site's is that within a sphere whose radius is about 0.4 of its atom's shortest bond.", "A label such as F2 counts that element's sites, in the structure's order."], "caution": "Some of these results are doubtful; see the notes after them.", "values": {"magnetic_order": "antiferromagnetic", "kind_of_order_is_decided_in_this_method": true, "net_moment_μB_per_formula_unit": 0.0, "site_moments_μB": {"Ag": [0.6, -0.6], "F2": [0.1, -0.1], "F3": [0.03, -0.03]}, "list_of_orders": [{"order": "the ground state's order (spins opposed in half of the Ag–Ag pairs at 4.95 Å and half at 6.30 Å)", "energy_meV_per_magnetic_atom": -7.4}, {"order": "spins opposed in all of the Ag–Ag pairs at 4.95 Å and half at 6.30 Å", "energy_meV_per_magnetic_atom": -0.8}, {"order": "parallel spins", "energy_meV_per_magnetic_atom": 0}, {"order": "spins opposed in none of the Ag–Ag pairs at 4.95 Å and half at 6.30 Å", "energy_meV_per_magnetic_atom": 0.2}]}, "structure": {"cell": {"a": 4.95, "c": 10.475}, "sites": [["Na", "2a", 0, 0, 0], ["Ag", "2a", 0, 0, 0.3318], ["In", "2a", 0, 0, 0.6641], ["F", "4c", 0.19, 0.19, 0.5124], ["F", "4c", 0.1997, 0.1997, 0.8202], ["F", "4c", 0.2077, 0.2077, 0.1668]], "relaxed_in": "r²SCAN", "starting_structure": "a calculated one from the Alexandria database"}, "ground_state": {"method": "r²SCAN", "program": "dft", "energy_above_hull_meV_per_atom": 36}, "notes_on_the_results": {"notes": ["By their coarse meshes of k-points, the list's energies can be several meV off.", "Spins are opposed in half of the Ag–Ag pairs at 4.95 Å and in half at 6.30 Å. The spins form (100) layers 2.5 Å apart, two up and two down.", "This is the lowest state found from eight collinear starts. The list's distances and energies, per Ag, are from rougher runs with fewer k-points, on the structure relaxed from parallel spins. With the full k-points, and relaxed only where that promised a gain, this state lies 7.4 meV per Ag below parallel spins. Relaxing this order promised next to no gain, so its structure is the one to which the parallel start relaxed. The list leaves out further states, from +0.3 up.", "Without a U, the gap in r²SCAN of a compound with moments on an open d shell can be several times too narrow."]}}